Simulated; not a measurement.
{"formula": "Rb2Li14Pb3O14", "space_group": "Immm", "property": "point defect", "of": {"defect": "Li vacancy", "site": ["Li", "16o", 0.2273, 0.344, 0.1345]}, "method": {"name": "r²SCAN supercell at one k-point, searched from several starting structures in PBEsol, corrected for its size, and set against HSE06's band edges", "program": "VASP 6.6.1, with our DFT code for the band edges and the permittivity, and pydefect 0.10.1 for the correction", "known_error": "This sort of defect wasn't checked systematically, but donors' levels deeper than 0.1 eV were 0.4 eV from measured ones on average, and anion vacancies' 0.6 eV, and localised holes were up to 0.8 eV too deep; formation energies were 0.5 eV off for Schottky and Frenkel pairs, nearly all in halides, and a like calculation of neutral oxygen vacancies was 0.8 eV off."}, "notes": ["Only the nearest neighbours are listed, so longer bonds may be left out. In such a compound of Pb, HSE06's gap may be too wide as well as too narrow, and the levels' depths err with it. The edges' error also passes into the formation energies of charged states, and of those with a shallow or localised carrier.", "The remaining notes are on the crystal's structure and ground state.", "The gap in r²SCAN is typically 20 to 30% too narrow, by our tests."], "caution": "Some of these results are doubtful; see the notes after them.", "values": {"host_band_gap_eV": 3.42, "stable_charges": [0, -1], "further_charges_may_be_stable": true, "transition_levels": [{"charges": "0/-1", "above_valence_band_eV": 1.37, "below_conduction_band_eV": 2.06, "kind": "hole localised at the defect"}], "formation_energy_with_fermi_level_at_valence_band_top_eV": {"+1": 1.62, "0": 1.41, "-1": 2.78}, "formation_energy_with_fermi_level_in_mid_gap_eV": 1.07, "growth_for_these_energies": {"favours_the_defect": "most", "chemical_potentials_from_elements_at_0_K_eV": {"Li": -2.5}, "in_equilibrium_with": ["O₂ gas at 1000 K and 1 bar", "solid PbO from the Materials Project", "solid Rb₂Pb₂O₃ from the Materials Project"]}, "opposite_growth": {"chemical_potentials_from_elements_at_0_K_eV": {"Li": -2.25}, "in_equilibrium_with": ["solid PbO from the Materials Project", "solid Rb₂Pb₂O₃ from the Materials Project", "solid Li₂O from the Materials Project"], "adds_to_formation_energy_eV": 0.24}, "unpaired_electrons": {"0": 1, "-1": 0}, "capture_of_a_carrier": {"charge_before": 0, "captures": "electron", "zero_phonon_line_eV": 2.06, "relaxation_energy_eV": 1.08, "mean_phonon_energy_meV": 56, "huang_rhys_factor": 19.1, "classical_barrier_to_nonradiative_capture_eV": 0.22, "emission_peak_if_radiative_eV": 0.98, "emission_width_at_300_K_eV": 0.65}}, "structure": {"cell": {"a": 7.27, "b": 7.958, "c": 12.837}, "sites": [["Rb", "4e", 0.2671, 0, 0], ["Li", "4g", 0, 0.3421, 0], ["Li", "8l", 0, 0.3547, 0.2688], ["Li", "16o", 0.2273, 0.344, 0.1345], ["Pb", "2c", 0.5, 0.5, 0], ["Pb", "4i", 0, 0, 0.228], ["O", "4f", 0.2048, 0.5, 0], ["O", "8l", 0, 0.187, 0.3728], ["O", "8l", 0, 0.2184, 0.1289], ["O", "8m", 0.2915, 0, 0.2497]], "relaxed_in": "r²SCAN", "starting_structure": "a calculated one from the Materials Project"}, "ground_state": {"method": "r²SCAN", "program": "our DFT code", "energy_above_hull_meV_per_atom": 0, "magnetic_order": "none"}, "notes_on_the_results": {"notes": ["Charges from +3 to −1 were calculated, in a supercell of 132 atoms whose images lie 10.8 Å apart. There, at one mean-value k-point, away from Γ, VASP relaxed 16 defect structures with PBEsol, and then, with r²SCAN, the best at each charge that the defect held. A relaxation stops, often at its first step in the second functional, once it is predicted to gain under 4 meV more in the first or 8 meV in the second, and that gain is counted. One that runs out of steps may have up to 50 meV left. The size correction (after Kumagai and Oba) uses a static permittivity of 8.5 to 14.4 by axis. Of three sites it is on the one that is lowest at a charge of −1, by 0.02 and 0.16 eV in PBEsol. Its other charges were started only there, and on another site its levels may differ.", "Aligned by the mean electrostatic potential, HSE06's valence-band top lies 0.65 eV below r²SCAN's, and its conduction-band bottom 0.22 eV above r²SCAN's, whose gap is 2.55 eV with the supercell's settings. These values leave out spin–orbit coupling, which widens the ground state's gap by 0.02 eV. Unless it is said below, a deep level stays put while those edges move, so its depth changes by that edge's shift.", "At the level (0/−1) the hole is localised on a single O (one with 3 Li, 1 Pb and 1 Rb neighbours). Its energy is taken from the orbital that it empties, in the distorted cell with that orbital filled, since r²SCAN would spread it out, and moves with the valence-band top from r²SCAN to HSE06. It isn't known whether the defect can turn positive, since no starting structure put a second hole into the first one's distortion.", "At a charge of −1, its 4 nearest O (at first 1.93 to 2.13 Å away) move about 0.2 Å outwards. At a charge of 0 the defect has the localised hole. 80% of its orbital is on one O, with 7% on another O nearby. The first O's 3 bonds to Li, of 1.86 to 1.92 Å, lengthen by 0.08 Å, its bond to Pb, of 2.11 Å, lengthens by 0.15 Å, and its bond to Rb, of 3.01 Å, lengthens by 0.10 Å.", "At a charge of +1 it or the atoms near it can rearrange, but the best such structure that was found misses being stable by 0.21 eV where it comes nearest: one O atom nearby moves 1.1 Å towards the site, and then has 1 O at 1.52 Å, while one other O atom moves 0.6 Å towards the site.", "At a charge of 0 the defect can capture an electron from the conduction-band bottom, which frees 2.06 eV. The atoms then move, by 2.8 amu^½ Å in mass-weighted distance, and give 1.08 eV to phonons, so the emission peaks at 0.98 eV. Of that relaxation, 0.33 eV is the correction for the cell's size, mostly for the ions' polarisation beyond it. The motion and its forces are only those within the cell. By the forces that set off that motion, the phonons' mean energy is 56 meV, and so the Huang–Rhys factor is 19. That makes the band 0.58 eV wide at half its height in the cold, and 0.65 eV at 300 K. The two states' parabolas cross 0.22 eV up, which is the classical barrier to capture without light. Any error in HSE06's gap passes into these energies. Stiff modes rule the phonons' mean energy, so the Huang–Rhys factor is a lower bound. The electron is taken from its band's edge, though by this method it first traps itself in this crystal, by 0.41 eV, which would lower the zero-phonon line by as much. In our tests in GaN, this method's emission peaks were 0.15 to 0.9 eV too low.", "By this method a hole also traps itself in the perfect crystal, by 0.61 eV, so no more than the rest of its depth binds it to the defect.", "O₂ is taken as no richer than at 1000 K and 1 bar, and all else is at 0 K. With the Fermi level less than 0.64 eV below the conduction-band bottom its energy is below zero, so it would form until it had pushed the Fermi level back."]}, "run_times": {"this_property": ["Our DFT code, r²SCAN single point (33 atoms, 32 k-points): 19 s on 4 vCPUs (AMD EPYC).", "Our DFT code, HSE06 single point with band energies (33 atoms, 32 k-points, bands at 2 k-points): 2.3 min on 16 vCPUs (AMD EPYC).", "Our DFT code, r²SCAN single point with band energies (33 atoms, 4×4×4 k-mesh, bands at 4 k-points): 7 s on 16 vCPUs (AMD EPYC).", "Our DFT code, r²SCAN DFPT Γ-point phonons, permittivity and Born charges with their ground state (33 atoms, 48 k-points, further k-points of its own for the field's response): 89 s on 16 vCPUs (AMD EPYC).", "pydefect, finite-size charge corrections, 23 runs: 2 to 7 s each on 4 vCPUs (AMD EPYC), summing to 72 s.", "Its runs, timed or not, include those on the perfect crystal, and any on an element, but not those behind its hull of competing phases."]}}